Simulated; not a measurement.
{"formula": "Ti2OsPtSb2", "space_group": "I-42d", "property": "orbital make-up of the electronic states", "method": {"name": "r²SCAN, with Löwdin's projections of the states", "program": "our DFT code", "known_error": "In our tests on 61 crystals, our DFT code and VASP agreed within 0.05 eV on a centre and 1 point on a share nine times in ten, but another choice of orbitals often changes a share by 10 to 60% of itself, and typically moves a centre by 0.1 eV, or by 0.3 for an early metal's d and 0.7 for a metal's p."}, "notes": ["Our DFT code projects the states on free atoms' orbitals, made orthogonal by Löwdin's method, and our own script averages over energy, so counts and shares are approximate.", "A shell's centre is the mean energy of the middle 80% of its filled states, over all its element's atoms, and its marks are the means around their 10% and 90% points. Its count includes its share of the bonds, so a formally empty shell has one too.", "Energies are from the valence-band top, and states are counted down to −12 eV, or −17 for Ti 3d, Sb 5s and Sb 5p. A shell may have gaps between its marks, so its centre is a mean and needn't be a level. Weight in a distant band can pull a mark far out, and the centre too.", "The shares of the highest filled and the lowest empty state are means over any states that are degenerate with them. Those within 0.3 eV can differ, since a flatter band nearby can outweigh that state.", "The rest of the states lies in shells that aren't named, such as most elements' outer s, or in no orbital, as between the atoms. Most metals' empty p shells aren't projected on, so their neighbours' counts and shares take in part of that weight.", "These states are calculated without spin–orbit coupling, which would split Os 5d, Pt 5d and Sb 5p.", "The remaining notes are on the crystal's structure and ground state.", "With spin–orbit coupling a gap in r²SCAN is usually too narrow, so it needn't be nearer the real one than the gap without."], "caution": "The crystal's structure or ground state is in some doubt; see the notes after the results.", "values": {"filled_shells": {"Ti 3d": {"electrons_per_atom": 2.8, "centre_eV": -1.63, "lower_mark_eV": -4.9, "upper_mark_eV": -0.2}, "Os 5d": {"electrons_per_atom": 7.3, "centre_eV": -2.27, "lower_mark_eV": -4.5, "upper_mark_eV": -0.6}, "Pt 5d": {"electrons_per_atom": 9.0, "centre_eV": -4.12, "lower_mark_eV": -5.4, "upper_mark_eV": -2.5}, "Sb 5s": {"electrons_per_atom": 1.6, "centre_eV": -10.12, "lower_mark_eV": -11.0, "upper_mark_eV": -5.4}, "Sb 5p": {"electrons_per_atom": 3.6, "centre_eV": -3.7, "lower_mark_eV": -5.9, "upper_mark_eV": -0.7}}, "shares_within_0.3_eV_of_the_valence_band_top_percent": {"Ti 3d": 58, "Os 5d": 18, "Sb 5p": 14, "Pt 5d": 2, "the rest": 8}, "shares_within_0.3_eV_of_the_conduction_band_bottom_percent": {"Ti 3d": 83, "Sb 5p": 6, "Pt 5d": 5, "Os 5d": 2, "Sb 5s": 1, "the rest": 3}, "shares_of_the_highest_filled_state_percent": {"Ti 3d": 88, "Sb 5p": 4, "the rest": 8}, "shares_of_the_lowest_empty_state_percent": {"Ti 3d": 98, "the rest": 2}}, "structure": {"cell": {"a": 6.172, "c": 12.315}, "sites": [["Ti", "8d", 0.2431, 0.25, 0.125], ["Os", "4a", 0, 0, 0], ["Pt", "4b", 0, 0, 0.5], ["Sb", "8d", 0.755, 0.25, 0.125]], "relaxed_in": "r²SCAN", "starting_structure": "a calculated one from the Open Quantum Materials Database"}, "ground_state": {"method": "r²SCAN", "program": "our DFT code", "energy_above_hull_meV_per_atom": 0, "magnetic_order": "none"}, "notes_on_the_results": {"notes": ["The remaining notes are on the crystal's structure and ground state.", "Without spin–orbit coupling, a narrow gap in r²SCAN of a compound of Sb, Te, Hg or Tl can be too wide as well as too narrow."]}, "run_times": {"this_property": ["Our DFT code, r²SCAN single point with density of states (12 atoms, 5×5×5 k-mesh, 10×10×10 k-mesh for the density of states): 73 s on 16 vCPUs (Intel Xeon)."]}}